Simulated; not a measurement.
{"series": "Cr in place of Au at the dislocations of Au", "what_changes": "the dislocation", "about": "These values are gathered from the members' own records, and the series may have further members that aren't given here. A pair of members is compared in the methods that have both. The methods disagree on it if two put it in opposite orders, each by more than any stated margin, and it's otherwise too close to tell if one is within that margin. Signs are counted likewise. A percentage is null where the mean size is within the margin. Agreement between methods doesn't show that they're right.", "quantities": [{"quantity": "the binding energy at the best place found, in eV (positive for attraction)", "methods_and_checks": ["Plane-wave PAW DFT, on periodic arrays of dislocations 1 to 4 nm apart. PBEsol relaxed the structures, or RPBE those of Fe, Co and Ni, and the other methods are single points. This kind of calculation narrowly missed its check against measurements. r²SCAN gave 9 of 13 bindings within a factor of 1.5 (median error 18%), while H in Al, N in Fe, O in Ta and Ag in Al were 36 to 70% too weak. Differences between like cases had 13 of 16 signs right, but a median error of 53%, where 50% was allowed. That covers only the hosts Al, Fe, Ni, Cu, Ag, Ta and W."], "members": [{"member": "1/2⟨110⟩ 60° dislocation", "note": "Its record lists doubts.", "PBEsol": 0.01, "r²SCAN": 0.0, "RPBE": 0.0}, {"member": "1/2⟨110⟩ edge dislocation", "note": "Its record lists doubts.", "PBEsol": 0.01, "r²SCAN": 0.0, "RPBE": 0.0}], "agreement": {"margin": 0.03, "all methods": {"on_each_member's_sign": {"agree": 0, "disagree": 0, "too_close_to_tell": 2}, "on_each_pair's_order": {"agree": 0, "disagree": 0, "too_close_to_tell": 1}}, "r²SCAN against PBEsol": {"on_each_member's_sign": {"agree": 0, "disagree": 0, "too_close_to_tell": 2}, "on_each_pair's_order": {"agree": 0, "disagree": 0, "too_close_to_tell": 1}, "mean_difference": -0.01, "mean_absolute_difference_as_percent_of_the_mean_size": null, "mean_absolute_difference_in_changes_between_members_as_percent_of_their_mean_size": null}, "RPBE against PBEsol": {"on_each_member's_sign": {"agree": 0, "disagree": 0, "too_close_to_tell": 2}, "on_each_pair's_order": {"agree": 0, "disagree": 0, "too_close_to_tell": 1}, "mean_difference": -0.01, "mean_absolute_difference_as_percent_of_the_mean_size": null, "mean_absolute_difference_in_changes_between_members_as_percent_of_their_mean_size": null}}}]}